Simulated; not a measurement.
{"formula": "MgInSn6", "space_group": "P4/mmm", "property": "Mössbauer parameters", "of": {"nucleus": "119Sn"}, "method": {"name": "r²SCAN", "program": "dft", "known_error": "In our tests its isomer shifts missed 27 measured ones by 0.12 mm/s on average, and its splittings were typically a quarter off, and too large for tin(II)."}, "notes": ["The parameters are for atoms at rest. Velocities are for the γ ray of 23.87 keV. The splitting has the sign of eQVzz, for the excited level's tabulated quadrupole moment Q of −132 mb (Stone, IAEA, INDC(NDS)-0833, 2021). A site's number counts its element's sites in the structure's order.", "The isomer shift is against CaSnO₃ or SnO₂, from the density at the nucleus by a straight line that is fitted to the measured shifts of 27 sites. How well it ranks similar crystals hasn't been tested.", "Spin–orbit coupling is left out, which can move the gradients at and beside In and Sn. In our tests it moved some heavy elements' by next to nothing, and Bi's in Bi₂Se₃ by over half.", "The remaining notes are on the crystal's structure and ground state.", "r²SCAN puts grey tin, the reference for Sn, about 0.1 eV per atom too far below white tin, the metal (against the real difference in Mehl et al., arXiv:2010.07168). So a metal's formation energy can be about 0.1 eV too high for each Sn atom, as our fit to measured intermetallics also finds, with a wide scatter. That changes its energy above the hull only where elemental Sn is a competing phase."], "structure": {"cell": {"a": 4.548, "c": 10.174}, "sites": [["Mg", "1a", 0, 0, 0], ["In", "1b", 0, 0, 0.5], ["Sn", "1c", 0.5, 0.5, 0], ["Sn", "1d", 0.5, 0.5, 0.5], ["Sn", "4i", 0, 0.5, 0.2393]], "relaxed_in": "r²SCAN", "starting_structure": "a calculated one from the Alexandria database"}, "values": {"sites": {"Sn1": {"isomer_shift_mm_per_s": 2.7, "quadrupole_splitting_mm_per_s": -0.68, "Vzz_1e21_V_per_m2": 8.16, "asymmetry": 0, "Vzz_axis": "along c"}, "Sn2": {"isomer_shift_mm_per_s": 2.94, "quadrupole_splitting_mm_per_s": -0.45, "Vzz_1e21_V_per_m2": 5.44, "asymmetry": 0, "Vzz_axis": "along c"}, "Sn3": {"isomer_shift_mm_per_s": 2.82, "quadrupole_splitting_mm_per_s": 0.3, "Vzz_1e21_V_per_m2": -3.5, "asymmetry": 0.34, "Vzz_axis": "at right angles to c"}}, "mean_isomer_shift_mm_per_s": 2.82}, "ground_state": {"method": "r²SCAN", "program": "dft", "energy_above_hull_meV_per_atom": 183, "magnetic_order": "none"}, "notes_on_the_results": {"notes": ["At Sn3, a coarser mesh of k-points changes the quadrupole splitting by 0.02 mm/s.", "By Löwdin's projections, Sn1's valence shell holds 1.72 s and 2.74 p electrons, of which the p orbital along the axis of Vzz holds 0.76 electrons, and the two across it 0.99 each on average; Sn2's valence shell holds 1.64 s and 2.26 p electrons, of which the p orbital along the axis of Vzz holds 0.71 electrons, and the two across it 0.78 each on average; Sn3's valence shell holds 1.67 s and 2.45 p electrons, of which the p orbital along the axis of Vzz holds 0.86 electrons, and the two across it 0.80 each on average. These counts move charge from anions to cations, so they compare only between sites with like neighbours, and to about 0.03 electron. In our tests such counts followed large changes of a gradient, but not always those of about 10%. In a few test crystals an s electron was worth about +3.6 mm/s of shift, and a p electron −0.4."]}, "run_times": {"this_property": ["r²SCAN single point with electric field gradients (8 atoms, 1,960 k-points): 13 s on 16 vCPUs (AMD EPYC).", "r²SCAN single point with electric field gradients (8 atoms, 968 k-points): 26 s on 4 vCPUs (AMD EPYC).", "r²SCAN single point (8 atoms, 432 k-points): 23 s on 4 vCPUs (AMD EPYC).", "Together these used 6.7 vCPU-minutes."]}}